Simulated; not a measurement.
{"material": "amorphous Ca₀.₆Si₀.₄O₁.₂N₀.₁₃ on 4H-SiC", "family": "amorphous insulators on GaN and silicon carbide", "design": {"channel": "4H-SiC", "host": "Ca", "guest": "Si", "share": 0.4, "nitrogen": 0.1}, "what": "one periodic stack of amorphous Ca₀.₆Si₀.₄O₁.₂N₀.₁₃ and 4H-SiC(0001), with two interfaces", "formula": "Ca28C120H24N8O66Si139", "method": "Quenched from the melt with the learned potential PET-MAD, and partly relaxed in r²SCAN with the channel's inner planes held. The barriers use this stack's line-up, HSE06 edges for the channel, and dielectric-dependent PBE0 edges for the vibrating glass. The channel is two mirrored halves, whose backs are capped with hydrogen and face each other across a gap.", "check_against_measurements": {"summary": "Barriers for holes were compared with 18 photoemission values from three groups, mostly of simple oxides on GaN. A change of insulator within one group's values was 0.63 eV off, against 1.03 eV for predicting no change, but among the metal oxides alone it was hardly better than predicting no change. Barriers for electrons failed the same check (1.6 eV off, no better than no change), and oxynitrides, the interface's own dipole and the other properties are unchecked.", "properties": {"barrier for holes": {"bar": "missed, with an error in a change of 0.63 eV, where 0.5 was allowed and predicting no change gives 1.03", "least_change_taken_as_resolved": "0.65 eV"}}, "failed": {"barrier for electrons": "an error in a change of 1.63 eV, against a bar of 0.50 and 1.60 for predicting no change"}}, "known_limit": "Against 12 measured cases on GaN and SiC, ten of this method's conduction edges were within about 0.8 eV, as often high as low. MgO's was about 3 eV too low, and that of an oxide of Al and Ti 1.5 eV too high. So a change in the barrier for electrons between insulators was no better than predicting none.", "caveats": ["By our own rule, a cell is partly crystallised if its cations' strongest Bragg peak is over half a perfect crystal's. Glassy ones have 0.15 to 0.4 of it, and some lie between.", "The hybrid's gaps of these glasses can miss those of real films by about 2 eV either way. Silica's is 9.9 eV against a measured 8.9 (Afanas'ev and Stesmans, 2000), and MgO's barriers on GaN are 2.3 eV for holes and 0.1 for electrons, against a measured 1.2 and 2.8 (Supardan and colleagues, 2019)."], "quench_ps": 14.1, "partly_crystallised": false, "strongest_bragg_peak_of_the_cations": 0.206, "barriers_ev": {"electrons": 0.752, "holes": 2.113}, "r2scan_gap_at_one_k_point_ev": 2.207, "largest_force_left_ev_angstrom": 0.365, "structure_from_learned_potential": {"lattice_angstrom": [[9.228, 5.328, 0.0], [-9.228, 5.328, 0.0], [0.0, 0.0, 46.585]], "sites_fractional": [["Si", 0.9918, 0.5005, 0.5905], ["Si", 0.1664, 0.8342, 0.5887], ["Si", 0.0015, 0.0039, 0.5856], ["Si", 0.1702, 0.3402, 0.5895], ["Si", 0.3295, 0.667, 0.5886], ["Si", 0.3325, 0.1669, 0.5872], ["Si", 0.5067, 0.5014, 0.5879], ["Si", 0.6604, 0.8294, 0.5892], ["Si", 0.5032, 0.9991, 0.5893], ["Si", 0.6573, 0.3282, 0.589], ["Si", 0.8341, 0.6757, 0.5861], ["Si", 0.8359, 0.1666, 0.591], ["C", 0.1611, 0.6648, 0.5754], ["C", 0.3349, 0.0004, 0.5754], ["C", 0.1678, 0.1712, 0.5748], ["C", 0.3369, 0.5026, 0.5753], ["C", 0.4977, 0.8324, 0.5747], ["C", 0.4978, 0.3309, 0.574], ["C", 0.6673, 0.67, 0.5737], ["C", 0.8307, 0.9993, 0.5756], ["C", 0.6696, 0.1688, 0.5762], ["C", 0.8255, 0.5, 0.5764], ["C", 0.0027, 0.8375, 0.5732], ["C", 0.9995, 0.3357, 0.5765], ["Si", 0.1655, 0.666, 0.5347], ["Si", 0.3337, 0.9997, 0.5346], ["Si", 0.1671, 0.1679, 0.534], ["Si", 0.3338, 0.5006, 0.5347], ["Si", 0.4995, 0.833, 0.5345], ["Si", 0.4999, 0.3328, 0.5338], ["Si", 0.6665, 0.6676, 0.5338], ["Si", 0.8322, 0.9998, 0.5345], ["Si", 0.6675, 0.1673, 0.5349], ["Si", 0.8316, 0.4994, 0.5347], ["Si", 0.0006, 0.834, 0.5334], ["Si", 0.9999, 0.3339, 0.5352], ["C", 0.1667, 0.5, 0.5208], ["C", 0.3333, 0.8333, 0.5208], ["C", 0.1667, 1.0, 0.5208], ["C", 0.3333, 0.3333, 0.5208], ["C", 0.5, 0.6667, 0.5208], ["C", 0.5, 0.1667, 0.5208], ["C", 0.6667, 0.5, 0.5208], ["C", 0.8333, 0.8333, 0.5208], ["C", 0.6667, 1.0, 0.5208], ["C", 0.8333, 0.3333, 0.5208], ["C", 0.0, 0.6667, 0.5208], ["C", 0.0, 0.1667, 0.5208], ["Si", 0.1667, 0.5, 0.4802], ["Si", 0.3333, 0.8333, 0.4802], ["Si", 0.1667, 1.0, 0.4802], ["Si", 0.3333, 0.3333, 0.4802], ["Si", 0.5, 0.6667, 0.4802], ["Si", 0.5, 0.1667, 0.4802], ["Si", 0.6667, 0.5, 0.4802], ["Si", 0.8333, 0.8333, 0.4802], ["Si", 0.6667, 1.0, 0.4802], ["Si", 0.8333, 0.3333, 0.4802], ["Si", 0.0, 0.6667, 0.4802], ["Si", 0.0, 0.1667, 0.4802], ["C", 0.1667, 0.6667, 0.4666], ["C", 0.3333, 0.0, 0.4666], ["C", 0.1667, 0.1667, 0.4666], ["C", 0.3333, 0.5, 0.4666], ["C", 0.5, 0.8333, 0.4666], ["C", 0.5, 0.3333, 0.4666], ["C", 0.6667, 0.6667, 0.4666], ["C", 0.8333, 0.0, 0.4666], ["C", 0.6667, 0.1667, 0.4666], ["C", 0.8333, 0.5, 0.4666], ["C", 0.0, 0.8333, 0.4666], ["C", 0.0, 0.3333, 0.4666], ["Si", 0.1667, 0.6667, 0.4261], ["Si", 0.3333, 0.0, 0.4261], ["Si", 0.1667, 0.1667, 0.4261], ["Si", 0.3333, 0.5, 0.4261], ["Si", 0.5, 0.8333, 0.4261], ["Si", 0.5, 0.3333, 0.4261], ["Si", 0.6667, 0.6667, 0.4261], ["Si", 0.8333, 0.0, 0.4261], ["Si", 0.6667, 0.1667, 0.4261], ["Si", 0.8333, 0.5, 0.4261], ["Si", 0.0, 0.8333, 0.4261], ["Si", 0.0, 0.3333, 0.4261], ["C", 1.0, 0.5, 0.4127], ["C", 0.1667, 0.8333, 0.4127], ["C", 0.0, 0.0, 0.4127], ["C", 0.1667, 0.3333, 0.4127], ["C", 0.3333, 0.6667, 0.4127], ["C", 0.3333, 0.1667, 0.4127], ["C", 0.5, 0.5, 0.4127], ["C", 0.6667, 0.8333, 0.4127], ["C", 0.5, 1.0, 0.4127], ["C", 0.6667, 0.3333, 0.4127], ["C", 0.8333, 0.6667, 0.4127], ["C", 0.8333, 0.1667, 0.4127], ["Si", 1.0, 0.5, 0.3721], ["Si", 0.1667, 0.8333, 0.3721], ["Si", 0.0, 0.0, 0.3721], ["Si", 0.1667, 0.3333, 0.3721], ["Si", 0.3333, 0.6667, 0.3721], ["Si", 0.3333, 0.1667, 0.3721], ["Si", 0.5, 0.5, 0.3721], ["Si", 0.6667, 0.8333, 0.3721], ["Si", 0.5, 1.0, 0.3721], ["Si", 0.6667, 0.3333, 0.3721], ["Si", 0.8333, 0.6667, 0.3721], ["Si", 0.8333, 0.1667, 0.3721], ["C", 0.1667, 0.6667, 0.3585], ["C", 0.3333, 0.0, 0.3585], ["C", 0.1667, 0.1667, 0.3585], ["C", 0.3333, 0.5, 0.3585], ["C", 0.5, 0.8333, 0.3585], ["C", 0.5, 0.3333, 0.3585], ["C", 0.6667, 0.6667, 0.3585], ["C", 0.8333, 0.0, 0.3585], ["C", 0.6667, 0.1667, 0.3585], ["C", 0.8333, 0.5, 0.3585], ["C", 0.0, 0.8333, 0.3585], ["C", 0.0, 0.3333, 0.3585], ["H", 0.1667, 0.6667, 0.3356], ["H", 0.3333, 0.0, 0.3356], ["H", 0.1667, 0.1667, 0.3356], ["H", 0.3333, 0.5, 0.3356], ["H", 0.5, 0.8333, 0.3356], ["H", 0.5, 0.3333, 0.3356], ["H", 0.6667, 0.6667, 0.3356], ["H", 0.8333, 0.0, 0.3356], ["H", 0.6667, 0.1667, 0.3356], ["H", 0.8333, 0.5, 0.3356], ["H", 0.0, 0.8333, 0.3356], ["H", 0.0, 0.3333, 0.3356], ["Si", 0.0023, 0.5027, 0.9983], ["Si", 0.1729, 0.8335, 0.0011], ["Si", 0.9966, 0.0013, 0.9992], ["Si", 0.1668, 0.3376, 0.9976], ["Si", 0.3361, 0.6686, 0.0014], ["Si", 0.3344, 0.1688, 0.9988], ["Si", 0.507, 0.5028, 0.0014], ["Si", 0.6729, 0.8403, 0.9996], ["Si", 0.501, 0.0006, 0.0014], ["Si", 0.6685, 0.336, 0.0009], ["Si", 0.8348, 0.6645, 0.0012], ["Si", 0.8354, 0.1753, 0.9998], ["C", 0.1696, 0.6675, 0.0142], ["C", 0.3351, 0.0027, 0.0137], ["C", 0.1665, 0.1683, 0.0117], ["C", 0.3376, 0.5019, 0.0125], ["C", 0.5037, 0.8351, 0.0137], ["C", 0.5004, 0.3339, 0.0139], ["C", 0.671, 0.6718, 0.0138], ["C", 0.8346, 0.0052, 0.0137], ["C", 0.6648, 0.168, 0.0136], ["C", 0.8352, 0.5001, 0.0143], ["C", 0.0034, 0.8344, 0.012], ["C", 0.0036, 0.338, 0.0134], ["Si", 0.1667, 0.6662, 0.0543], ["Si", 0.3336, 0.0008, 0.0543], ["Si", 0.1662, 0.1671, 0.0532], ["Si", 0.3336, 0.5, 0.0538], ["Si", 0.501, 0.8337, 0.0544], ["Si", 0.4998, 0.3331, 0.0543], ["Si", 0.6674, 0.6678, 0.0543], ["Si", 0.8338, 0.0013, 0.054], ["Si", 0.6663, 0.1671, 0.0542], ["Si", 0.8338, 0.4997, 0.0543], ["Si", 0.0007, 0.8335, 0.0538], ["Si", 0.0009, 0.3342, 0.0536], ["C", 0.1667, 0.5, 0.0674], ["C", 0.3333, 0.8333, 0.0674], ["C", 0.1667, 1.0, 0.0674], ["C", 0.3333, 0.3333, 0.0674], ["C", 0.5, 0.6667, 0.0674], ["C", 0.5, 0.1667, 0.0674], ["C", 0.6667, 0.5, 0.0674], ["C", 0.8333, 0.8333, 0.0674], ["C", 0.6667, 1.0, 0.0674], ["C", 0.8333, 0.3333, 0.0674], ["C", 0.0, 0.6667, 0.0674], ["C", 0.0, 0.1667, 0.0674], ["Si", 0.1667, 0.5, 0.1081], ["Si", 0.3333, 0.8333, 0.1081], ["Si", 0.1667, 1.0, 0.1081], ["Si", 0.3333, 0.3333, 0.1081], ["Si", 0.5, 0.6667, 0.1081], ["Si", 0.5, 0.1667, 0.1081], ["Si", 0.6667, 0.5, 0.1081], ["Si", 0.8333, 0.8333, 0.1081], ["Si", 0.6667, 1.0, 0.1081], ["Si", 0.8333, 0.3333, 0.1081], ["Si", 0.0, 0.6667, 0.1081], ["Si", 0.0, 0.1667, 0.1081], ["C", 0.1667, 0.6667, 0.1216], ["C", 0.3333, 0.0, 0.1216], ["C", 0.1667, 0.1667, 0.1216], ["C", 0.3333, 0.5, 0.1216], ["C", 0.5, 0.8333, 0.1216], ["C", 0.5, 0.3333, 0.1216], ["C", 0.6667, 0.6667, 0.1216], ["C", 0.8333, 0.0, 0.1216], ["C", 0.6667, 0.1667, 0.1216], ["C", 0.8333, 0.5, 0.1216], ["C", 0.0, 0.8333, 0.1216], ["C", 0.0, 0.3333, 0.1216], ["Si", 0.1667, 0.6667, 0.1622], ["Si", 0.3333, 0.0, 0.1622], ["Si", 0.1667, 0.1667, 0.1622], ["Si", 0.3333, 0.5, 0.1622], ["Si", 0.5, 0.8333, 0.1622], ["Si", 0.5, 0.3333, 0.1622], ["Si", 0.6667, 0.6667, 0.1622], ["Si", 0.8333, 0.0, 0.1622], ["Si", 0.6667, 0.1667, 0.1622], ["Si", 0.8333, 0.5, 0.1622], ["Si", 0.0, 0.8333, 0.1622], ["Si", 0.0, 0.3333, 0.1622], ["C", 1.0, 0.5, 0.1755], ["C", 0.1667, 0.8333, 0.1755], ["C", 0.0, 0.0, 0.1755], ["C", 0.1667, 0.3333, 0.1755], ["C", 0.3333, 0.6667, 0.1755], ["C", 0.3333, 0.1667, 0.1755], ["C", 0.5, 0.5, 0.1755], ["C", 0.6667, 0.8333, 0.1755], ["C", 0.5, 1.0, 0.1755], ["C", 0.6667, 0.3333, 0.1755], ["C", 0.8333, 0.6667, 0.1755], ["C", 0.8333, 0.1667, 0.1755], ["Si", 1.0, 0.5, 0.2162], ["Si", 0.1667, 0.8333, 0.2162], ["Si", 0.0, 0.0, 0.2162], ["Si", 0.1667, 0.3333, 0.2162], ["Si", 0.3333, 0.6667, 0.2162], ["Si", 0.3333, 0.1667, 0.2162], ["Si", 0.5, 0.5, 0.2162], ["Si", 0.6667, 0.8333, 0.2162], ["Si", 0.5, 1.0, 0.2162], ["Si", 0.6667, 0.3333, 0.2162], ["Si", 0.8333, 0.6667, 0.2162], ["Si", 0.8333, 0.1667, 0.2162], ["C", 0.1667, 0.6667, 0.2297], ["C", 0.3333, 0.0, 0.2297], ["C", 0.1667, 0.1667, 0.2297], ["C", 0.3333, 0.5, 0.2297], ["C", 0.5, 0.8333, 0.2297], ["C", 0.5, 0.3333, 0.2297], ["C", 0.6667, 0.6667, 0.2297], ["C", 0.8333, 0.0, 0.2297], ["C", 0.6667, 0.1667, 0.2297], ["C", 0.8333, 0.5, 0.2297], ["C", 0.0, 0.8333, 0.2297], ["C", 0.0, 0.3333, 0.2297], ["H", 0.1667, 0.6667, 0.2527], ["H", 0.3333, 0.0, 0.2527], ["H", 0.1667, 0.1667, 0.2527], ["H", 0.3333, 0.5, 0.2527], ["H", 0.5, 0.8333, 0.2527], ["H", 0.5, 0.3333, 0.2527], ["H", 0.6667, 0.6667, 0.2527], ["H", 0.8333, 0.0, 0.2527], ["H", 0.6667, 0.1667, 0.2527], ["H", 0.8333, 0.5, 0.2527], ["H", 0.0, 0.8333, 0.2527], ["H", 0.0, 0.3333, 0.2527], ["O", 0.8567, 0.7122, 0.6217], ["Si", 0.258, 0.858, 0.7516], ["O", 0.5341, 0.5064, 0.9657], ["O", 0.0042, 0.5229, 0.845], ["O", 0.8243, 0.1907, 0.9662], ["O", 0.1297, 0.316, 0.8915], ["Ca", 0.8208, 0.9604, 0.6515], ["O", 0.4188, 0.6468, 0.8944], ["N", 0.0155, 0.7604, 0.8766], ["O", 0.9682, 0.9815, 0.9647], ["Ca", 0.2114, 0.6399, 0.8117], ["O", 0.4587, 0.1389, 0.9148], ["Ca", 0.7754, 0.6706, 0.8825], ["O", 0.3425, 0.8675, 0.7825], ["O", 0.7747, 0.3577, 0.6847], ["Ca", 0.1609, 0.1524, 0.7689], ["Ca", 0.1306, 0.4928, 0.6531], ["O", 0.5154, 0.0, 0.6237], ["Ca", 0.9921, 0.3472, 0.9333], ["Ca", 0.2696, 0.9758, 0.8763], ["Ca", 0.5415, 0.8335, 0.7756], ["O", 0.6267, 0.3092, 0.6271], ["O", 0.7258, 0.6213, 0.8361], ["O", 0.3198, 0.6659, 0.6235], ["O", 0.4016, 0.5973, 0.7987], ["O", 0.5376, 0.5007, 0.6216], ["O", 0.1779, 0.3477, 0.6245], ["O", 0.0041, 0.4707, 0.7866], ["O", 0.679, 0.3187, 0.7827], ["Ca", 0.4669, 0.6178, 0.6489], ["Si", 0.2749, 0.3113, 0.8839], ["O", 0.2007, 0.8319, 0.9654], ["O", 0.3382, 0.1794, 0.6231], ["O", 0.6753, 0.5045, 0.9178], ["Si", 0.5669, 0.3397, 0.7633], ["O", 0.3158, 0.41, 0.7531], ["Si", 0.6765, 0.5002, 0.9514], ["Ca", 0.852, 0.2291, 0.7706], ["Ca", 0.3686, 0.5112, 0.9359], ["O", 0.8641, 0.0787, 0.6979], ["O", 0.3439, 0.1715, 0.9642], ["O", 0.7643, 0.8346, 0.7274], ["Ca", 0.585, 0.5936, 0.7262], ["O", 0.484, 0.9766, 0.9654], ["Si", 0.7267, 0.96, 0.7188], ["O", 0.3448, 0.6888, 0.9652], ["O", 0.1055, 0.3252, 0.6874], ["O", 0.6928, 0.0285, 0.746], ["Ca", 0.6609, 0.1231, 0.9295], ["Ca", 0.6785, 0.1522, 0.6576], ["O", 0.4164, 0.1906, 0.7621], ["Ca", 0.5009, 0.1004, 0.8021], ["Si", 0.4703, 0.2508, 0.6468], ["Ca", 0.932, 0.2918, 0.8648], ["O", 0.562, 0.4875, 0.7739], ["N", 0.3613, 0.9039, 0.7216], ["Ca", 0.9942, 0.0291, 0.8896], ["N", 0.2738, 0.754, 0.8588], ["Ca", 0.5191, 0.6431, 0.8436], ["O", 0.6674, 0.3541, 0.9654], ["N", 0.3152, 0.3044, 0.8062], ["Ca", 0.338, 0.8624, 0.6528], ["Si", 0.3613, 0.2753, 0.8387], ["O", 0.9268, 0.0483, 0.7962], ["Ca", 0.2056, 0.5017, 0.7267], ["Si", 0.3176, 0.1415, 0.9291], ["Si", 0.3432, 0.8317, 0.952], ["Si", 0.0346, 0.1913, 0.7096], ["Ca", 0.8535, 0.7964, 0.8046], ["N", 0.3187, 0.6631, 0.6847], ["O", 0.6488, 0.8129, 0.6241], ["O", 0.6754, 0.8531, 0.8162], ["Si", 0.7752, 0.447, 0.7121], ["O", 0.8176, 0.6439, 0.9658], ["O", 0.8343, 0.8219, 0.9192], ["O", 0.9021, 0.6479, 0.7774], ["O", 0.1753, 0.3571, 0.9633], ["Si", 0.3051, 0.7009, 0.8913], ["O", 0.7985, 0.6028, 0.7028], ["Ca", 0.9788, 0.8452, 0.7154], ["O", 0.9645, 0.4964, 0.6252], ["O", 0.457, 0.1919, 0.8411], ["Si", 0.3895, 0.4495, 0.7846], ["O", 0.1276, 0.5875, 0.8989], ["O", 0.0278, 0.2429, 0.7415], ["O", 0.8429, 0.062, 0.9221], ["O", 0.8379, 0.1526, 0.6261], ["O", 0.8935, 0.4576, 0.736], ["O", 0.455, 0.1206, 0.6679], ["O", 0.3483, 0.8289, 0.9176], ["O", 0.7858, 0.293, 0.8965], ["Si", 0.0831, 0.6556, 0.8685], ["Si", 0.8025, 0.0252, 0.8204], ["Ca", 0.3752, 0.1329, 0.7133], ["Ca", 0.5907, 0.3185, 0.886], ["N", 0.1669, 0.0098, 0.9167], ["O", 0.5958, 0.9048, 0.6939], ["O", 0.8696, 0.0575, 0.8523], ["O", 0.0059, 0.5175, 0.9643], ["O", 0.4562, 0.7089, 0.7351], ["Ca", 0.8084, 0.484, 0.8173], ["Ca", 0.0227, 0.7778, 0.9296], ["Ca", 0.7886, 0.5221, 0.6505], ["O", 0.2173, 0.1636, 0.8613], ["O", 0.0108, 0.9985, 0.622], ["O", 0.1574, 0.9334, 0.752], ["O", 0.1269, 0.1067, 0.7079], ["N", 0.4221, 0.4149, 0.863], ["N", 0.1528, 0.8388, 0.6254], ["Ca", 0.1872, 0.2047, 0.6563], ["O", 0.1395, 0.6759, 0.7493], ["O", 0.6848, 0.8524, 0.964], ["Si", 0.9793, 0.5673, 0.7632], ["O", 0.973, 0.8639, 0.6677], ["Si", 0.011, 0.8498, 0.635], ["Si", 0.8294, 0.9331, 0.9421], ["Si", 0.4209, 0.7915, 0.7085], ["O", 0.6151, 0.3712, 0.7289], ["O", 0.7289, 0.1246, 0.8129], ["O", 0.3444, 0.3032, 0.9155], ["O", 0.439, 0.3493, 0.6692]]}, "structure_after_r2scan": {"lattice_angstrom": [[9.228, 5.328, 0.0], [-9.228, 5.328, 0.0], [0.0, 0.0, 46.585]], "sites_fractional": [["Si", 0.9948, 0.5001, 0.5904], ["Si", 0.1634, 0.8343, 0.5887], ["Si", 0.9972, 0.0003, 0.5858], ["Si", 0.1649, 0.3311, 0.5898], ["Si", 0.3275, 0.6629, 0.5885], ["Si", 0.3339, 0.1702, 0.5874], ["Si", 0.497, 0.4946, 0.5867], ["Si", 0.6594, 0.8282, 0.5891], ["Si", 0.4963, 0.9963, 0.5898], ["Si", 0.6606, 0.3343, 0.5884], ["Si", 0.8306, 0.6693, 0.5858], ["Si", 0.8307, 0.1654, 0.5911], ["C", 0.1619, 0.6657, 0.5755], ["C", 0.332, 0.0008, 0.5756], ["C", 0.165, 0.1661, 0.5748], ["C", 0.3306, 0.4974, 0.5751], ["C", 0.4958, 0.831, 0.5751], ["C", 0.4986, 0.3315, 0.5731], ["C", 0.6625, 0.6647, 0.5743], ["C", 0.8286, 0.9987, 0.5757], ["C", 0.6646, 0.1674, 0.5769], ["C", 0.8288, 0.4994, 0.5756], ["C", 0.9979, 0.8343, 0.5733], ["C", 0.9974, 0.3329, 0.5767], ["Si", 0.1657, 0.6663, 0.5348], ["Si", 0.3332, 0.9999, 0.5347], ["Si", 0.1665, 0.1668, 0.5341], ["Si", 0.3325, 0.4995, 0.5345], ["Si", 0.4991, 0.8328, 0.5346], ["Si", 0.5001, 0.3327, 0.5334], ["Si", 0.6656, 0.6665, 0.5339], ["Si", 0.832, 0.9999, 0.5346], ["Si", 0.6664, 0.167, 0.5351], ["Si", 0.8325, 0.4993, 0.5344], ["Si", 0.0001, 0.8336, 0.5335], ["Si", 0.9996, 0.3333, 0.5354], ["C", 0.1667, 0.5, 0.5208], ["C", 0.3333, 0.8333, 0.5208], ["C", 0.1667, 1.0, 0.5208], ["C", 0.3333, 0.3333, 0.5208], ["C", 0.5, 0.6667, 0.5208], ["C", 0.5, 0.1667, 0.5208], ["C", 0.6667, 0.5, 0.5208], ["C", 0.8333, 0.8333, 0.5208], ["C", 0.6667, 1.0, 0.5208], ["C", 0.8333, 0.3333, 0.5208], ["C", 0.0, 0.6667, 0.5208], ["C", 0.0, 0.1667, 0.5208], ["Si", 0.1667, 0.5, 0.4802], ["Si", 0.3333, 0.8333, 0.4802], ["Si", 0.1667, 1.0, 0.4802], ["Si", 0.3333, 0.3333, 0.4802], ["Si", 0.5, 0.6667, 0.4802], ["Si", 0.5, 0.1667, 0.4802], ["Si", 0.6667, 0.5, 0.4802], ["Si", 0.8333, 0.8333, 0.4802], ["Si", 0.6667, 1.0, 0.4802], ["Si", 0.8333, 0.3333, 0.4802], ["Si", 0.0, 0.6667, 0.4802], ["Si", 0.0, 0.1667, 0.4802], ["C", 0.1667, 0.6667, 0.4666], ["C", 0.3333, 0.0, 0.4666], ["C", 0.1667, 0.1667, 0.4666], ["C", 0.3333, 0.5, 0.4666], ["C", 0.5, 0.8333, 0.4666], ["C", 0.5, 0.3333, 0.4666], ["C", 0.6667, 0.6667, 0.4666], ["C", 0.8333, 0.0, 0.4666], ["C", 0.6667, 0.1667, 0.4666], ["C", 0.8333, 0.5, 0.4666], ["C", 0.0, 0.8333, 0.4666], ["C", 0.0, 0.3333, 0.4666], ["Si", 0.1667, 0.6667, 0.4261], ["Si", 0.3333, 0.0, 0.4261], ["Si", 0.1667, 0.1667, 0.4261], ["Si", 0.3333, 0.5, 0.4261], ["Si", 0.5, 0.8333, 0.4261], ["Si", 0.5, 0.3333, 0.4261], ["Si", 0.6667, 0.6667, 0.4261], ["Si", 0.8333, 0.0, 0.4261], ["Si", 0.6667, 0.1667, 0.4261], ["Si", 0.8333, 0.5, 0.4261], ["Si", 0.0, 0.8333, 0.4261], ["Si", 0.0, 0.3333, 0.4261], ["C", 1.0, 0.5, 0.4127], ["C", 0.1667, 0.8333, 0.4127], ["C", 0.0, 0.0, 0.4127], ["C", 0.1667, 0.3333, 0.4127], ["C", 0.3333, 0.6667, 0.4127], ["C", 0.3333, 0.1667, 0.4127], ["C", 0.5, 0.5, 0.4127], ["C", 0.6667, 0.8333, 0.4127], ["C", 0.5, 1.0, 0.4127], ["C", 0.6667, 0.3333, 0.4127], ["C", 0.8333, 0.6667, 0.4127], ["C", 0.8333, 0.1667, 0.4127], ["Si", 1.0, 0.5, 0.3721], ["Si", 0.1667, 0.8333, 0.3721], ["Si", 0.0, 0.0, 0.3721], ["Si", 0.1667, 0.3333, 0.3721], ["Si", 0.3333, 0.6667, 0.3721], ["Si", 0.3333, 0.1667, 0.3721], ["Si", 0.5, 0.5, 0.3721], ["Si", 0.6667, 0.8333, 0.3721], ["Si", 0.5, 1.0, 0.3721], ["Si", 0.6667, 0.3333, 0.3721], ["Si", 0.8333, 0.6667, 0.3721], ["Si", 0.8333, 0.1667, 0.3721], ["C", 0.1667, 0.6667, 0.3585], ["C", 0.3333, 0.0, 0.3585], ["C", 0.1667, 0.1667, 0.3585], ["C", 0.3333, 0.5, 0.3585], ["C", 0.5, 0.8333, 0.3585], ["C", 0.5, 0.3333, 0.3585], ["C", 0.6667, 0.6667, 0.3585], ["C", 0.8333, 0.0, 0.3585], ["C", 0.6667, 0.1667, 0.3585], ["C", 0.8333, 0.5, 0.3585], ["C", 0.0, 0.8333, 0.3585], ["C", 0.0, 0.3333, 0.3585], ["H", 0.1667, 0.6667, 0.3356], ["H", 0.3333, 0.0, 0.3356], ["H", 0.1667, 0.1667, 0.3356], ["H", 0.3333, 0.5, 0.3356], ["H", 0.5, 0.8333, 0.3356], ["H", 0.5, 0.3333, 0.3356], ["H", 0.6667, 0.6667, 0.3356], ["H", 0.8333, 0.0, 0.3356], ["H", 0.6667, 0.1667, 0.3356], ["H", 0.8333, 0.5, 0.3356], ["H", 0.0, 0.8333, 0.3356], ["H", 0.0, 0.3333, 0.3356], ["Si", 0.0014, 0.5011, 0.9979], ["Si", 0.1732, 0.8316, 0.0008], ["Si", 0.9957, 0.9989, 0.999], ["Si", 0.1658, 0.3346, 0.9974], ["Si", 0.3356, 0.666, 0.0013], ["Si", 0.3336, 0.1664, 0.9986], ["Si", 0.5058, 0.5003, 0.0012], ["Si", 0.6719, 0.8378, 0.9996], ["Si", 0.5006, 0.9983, 0.0012], ["Si", 0.6677, 0.334, 0.0006], ["Si", 0.8332, 0.6622, 0.0011], ["Si", 0.8348, 0.1727, 0.9994], ["C", 0.169, 0.6653, 0.0139], ["C", 0.3349, 0.0013, 0.0134], ["C", 0.1659, 0.1659, 0.0114], ["C", 0.3367, 0.4995, 0.0123], ["C", 0.5031, 0.833, 0.0136], ["C", 0.4995, 0.3317, 0.0137], ["C", 0.6697, 0.6697, 0.0136], ["C", 0.8342, 0.0033, 0.0136], ["C", 0.6646, 0.1662, 0.0132], ["C", 0.8346, 0.4985, 0.0141], ["C", 0.0029, 0.8323, 0.0116], ["C", 0.0028, 0.3361, 0.013], ["Si", 0.1665, 0.6657, 0.0541], ["Si", 0.3336, 0.0005, 0.054], ["Si", 0.1659, 0.1666, 0.053], ["Si", 0.3335, 0.4995, 0.0537], ["Si", 0.501, 0.8333, 0.0542], ["Si", 0.4995, 0.3326, 0.0541], ["Si", 0.6671, 0.6674, 0.0542], ["Si", 0.8336, 0.001, 0.0538], ["Si", 0.6661, 0.1667, 0.054], ["Si", 0.8338, 0.4993, 0.0541], ["Si", 0.0007, 0.833, 0.0536], ["Si", 0.0007, 0.3339, 0.0533], ["C", 0.1667, 0.5, 0.0674], ["C", 0.3333, 0.8333, 0.0674], ["C", 0.1667, 1.0, 0.0674], ["C", 0.3333, 0.3333, 0.0674], ["C", 0.5, 0.6667, 0.0674], ["C", 0.5, 0.1667, 0.0674], ["C", 0.6667, 0.5, 0.0674], ["C", 0.8333, 0.8333, 0.0674], ["C", 0.6667, 1.0, 0.0674], ["C", 0.8333, 0.3333, 0.0674], ["C", 0.0, 0.6667, 0.0674], ["C", 0.0, 0.1667, 0.0674], ["Si", 0.1667, 0.5, 0.1081], ["Si", 0.3333, 0.8333, 0.1081], ["Si", 0.1667, 1.0, 0.1081], ["Si", 0.3333, 0.3333, 0.1081], ["Si", 0.5, 0.6667, 0.1081], ["Si", 0.5, 0.1667, 0.1081], ["Si", 0.6667, 0.5, 0.1081], ["Si", 0.8333, 0.8333, 0.1081], ["Si", 0.6667, 1.0, 0.1081], ["Si", 0.8333, 0.3333, 0.1081], ["Si", 0.0, 0.6667, 0.1081], ["Si", 0.0, 0.1667, 0.1081], ["C", 0.1667, 0.6667, 0.1216], ["C", 0.3333, 0.0, 0.1216], ["C", 0.1667, 0.1667, 0.1216], ["C", 0.3333, 0.5, 0.1216], ["C", 0.5, 0.8333, 0.1216], ["C", 0.5, 0.3333, 0.1216], ["C", 0.6667, 0.6667, 0.1216], ["C", 0.8333, 0.0, 0.1216], ["C", 0.6667, 0.1667, 0.1216], ["C", 0.8333, 0.5, 0.1216], ["C", 0.0, 0.8333, 0.1216], ["C", 0.0, 0.3333, 0.1216], ["Si", 0.1667, 0.6667, 0.1622], ["Si", 0.3333, 0.0, 0.1622], ["Si", 0.1667, 0.1667, 0.1622], ["Si", 0.3333, 0.5, 0.1622], ["Si", 0.5, 0.8333, 0.1622], ["Si", 0.5, 0.3333, 0.1622], ["Si", 0.6667, 0.6667, 0.1622], ["Si", 0.8333, 0.0, 0.1622], ["Si", 0.6667, 0.1667, 0.1622], ["Si", 0.8333, 0.5, 0.1622], ["Si", 0.0, 0.8333, 0.1622], ["Si", 0.0, 0.3333, 0.1622], ["C", 1.0, 0.5, 0.1755], ["C", 0.1667, 0.8333, 0.1755], ["C", 0.0, 0.0, 0.1755], ["C", 0.1667, 0.3333, 0.1755], ["C", 0.3333, 0.6667, 0.1755], ["C", 0.3333, 0.1667, 0.1755], ["C", 0.5, 0.5, 0.1755], ["C", 0.6667, 0.8333, 0.1755], ["C", 0.5, 1.0, 0.1755], ["C", 0.6667, 0.3333, 0.1755], ["C", 0.8333, 0.6667, 0.1755], ["C", 0.8333, 0.1667, 0.1755], ["Si", 1.0, 0.5, 0.2162], ["Si", 0.1667, 0.8333, 0.2162], ["Si", 0.0, 0.0, 0.2162], ["Si", 0.1667, 0.3333, 0.2162], ["Si", 0.3333, 0.6667, 0.2162], ["Si", 0.3333, 0.1667, 0.2162], ["Si", 0.5, 0.5, 0.2162], ["Si", 0.6667, 0.8333, 0.2162], ["Si", 0.5, 1.0, 0.2162], ["Si", 0.6667, 0.3333, 0.2162], ["Si", 0.8333, 0.6667, 0.2162], ["Si", 0.8333, 0.1667, 0.2162], ["C", 0.1667, 0.6667, 0.2297], ["C", 0.3333, 0.0, 0.2297], ["C", 0.1667, 0.1667, 0.2297], ["C", 0.3333, 0.5, 0.2297], ["C", 0.5, 0.8333, 0.2297], ["C", 0.5, 0.3333, 0.2297], ["C", 0.6667, 0.6667, 0.2297], ["C", 0.8333, 0.0, 0.2297], ["C", 0.6667, 0.1667, 0.2297], ["C", 0.8333, 0.5, 0.2297], ["C", 0.0, 0.8333, 0.2297], ["C", 0.0, 0.3333, 0.2297], ["H", 0.1667, 0.6667, 0.2527], ["H", 0.3333, 0.0, 0.2527], ["H", 0.1667, 0.1667, 0.2527], ["H", 0.3333, 0.5, 0.2527], ["H", 0.5, 0.8333, 0.2527], ["H", 0.5, 0.3333, 0.2527], ["H", 0.6667, 0.6667, 0.2527], ["H", 0.8333, 0.0, 0.2527], ["H", 0.6667, 0.1667, 0.2527], ["H", 0.8333, 0.5, 0.2527], ["H", 0.0, 0.8333, 0.2527], ["H", 0.0, 0.3333, 0.2527], ["O", 0.8468, 0.6947, 0.6215], ["Si", 0.259, 0.8315, 0.7506], ["O", 0.5314, 0.5023, 0.9653], ["O", 0.0122, 0.4915, 0.847], ["O", 0.8242, 0.1871, 0.9657], ["O", 0.1161, 0.2808, 0.8877], ["Ca", 0.8119, 0.9708, 0.6523], ["O", 0.4432, 0.6451, 0.8945], ["N", 0.0184, 0.7202, 0.8812], ["O", 0.9662, 0.9781, 0.9644], ["Ca", 0.2135, 0.6054, 0.814], ["O", 0.4561, 0.1283, 0.9147], ["Ca", 0.7885, 0.6695, 0.8812], ["O", 0.3395, 0.8394, 0.7818], ["O", 0.7918, 0.3392, 0.6846], ["Ca", 0.1547, 0.11, 0.7712], ["Ca", 0.1215, 0.4555, 0.6534], ["O", 0.4924, 0.9891, 0.6245], ["Ca", 0.9917, 0.3417, 0.9332], ["Ca", 0.2636, 0.9466, 0.8787], ["Ca", 0.5219, 0.7912, 0.7731], ["O", 0.6425, 0.3422, 0.6261], ["O", 0.7275, 0.6047, 0.8345], ["O", 0.3171, 0.6524, 0.6233], ["O", 0.4022, 0.5638, 0.7969], ["O", 0.502, 0.475, 0.6215], ["O", 0.1669, 0.3194, 0.6247], ["O", 0.0203, 0.4478, 0.7866], ["O", 0.693, 0.295, 0.784], ["Ca", 0.481, 0.6307, 0.651], ["Si", 0.2681, 0.287, 0.8817], ["O", 0.2035, 0.8276, 0.9651], ["O", 0.3514, 0.2038, 0.6225], ["O", 0.6731, 0.4993, 0.9172], ["Si", 0.5796, 0.3132, 0.7644], ["O", 0.3303, 0.3795, 0.7502], ["Si", 0.6735, 0.4964, 0.951], ["Ca", 0.8587, 0.2011, 0.7714], ["Ca", 0.3649, 0.4976, 0.9352], ["O", 0.8689, 0.0261, 0.7019], ["O", 0.3424, 0.1681, 0.9638], ["O", 0.7483, 0.7858, 0.7333], ["Ca", 0.5664, 0.5404, 0.7202], ["O", 0.4838, 0.9722, 0.9651], ["Si", 0.7226, 0.9156, 0.7214], ["O", 0.3454, 0.683, 0.9649], ["O", 0.0955, 0.283, 0.6872], ["O", 0.6897, 0.9947, 0.7469], ["Ca", 0.6596, 0.1136, 0.9295], ["Ca", 0.6458, 0.1631, 0.6534], ["O", 0.4314, 0.1615, 0.7633], ["Ca", 0.5151, 0.0744, 0.8038], ["Si", 0.4908, 0.3308, 0.6441], ["Ca", 0.9057, 0.2421, 0.8629], ["O", 0.5692, 0.4586, 0.7745], ["N", 0.368, 0.8812, 0.7208], ["Ca", 0.9953, 0.0187, 0.891], ["N", 0.2781, 0.7305, 0.8594], ["Ca", 0.5222, 0.6266, 0.8438], ["O", 0.666, 0.3514, 0.965], ["N", 0.3103, 0.2723, 0.8046], ["Ca", 0.314, 0.8259, 0.6516], ["Si", 0.3613, 0.252, 0.8373], ["O", 0.919, 0.9996, 0.7957], ["Ca", 0.2027, 0.4668, 0.7268], ["Si", 0.3147, 0.1301, 0.929], ["Si", 0.3452, 0.8261, 0.9517], ["Si", 0.0385, 0.1548, 0.7107], ["Ca", 0.7968, 0.7366, 0.7933], ["N", 0.3045, 0.639, 0.6833], ["O", 0.6527, 0.814, 0.624], ["O", 0.6553, 0.8297, 0.8134], ["Si", 0.7885, 0.4196, 0.7132], ["O", 0.8135, 0.6397, 0.9656], ["O", 0.8357, 0.8146, 0.9194], ["O", 0.9058, 0.6149, 0.7771], ["O", 0.1735, 0.3513, 0.9629], ["Si", 0.3225, 0.6901, 0.8917], ["O", 0.8233, 0.5807, 0.7052], ["Ca", 0.9726, 0.8209, 0.716], ["O", 0.9776, 0.4985, 0.6253], ["O", 0.471, 0.1845, 0.8395], ["Si", 0.3926, 0.417, 0.7829], ["O", 0.1517, 0.5623, 0.9007], ["O", 0.0352, 0.2086, 0.7425], ["O", 0.8392, 0.0523, 0.9215], ["O", 0.8227, 0.1529, 0.6262], ["O", 0.9014, 0.4186, 0.7372], ["O", 0.4522, 0.1909, 0.6679], ["O", 0.3563, 0.8206, 0.9171], ["O", 0.7771, 0.2751, 0.8945], ["Si", 0.0901, 0.6215, 0.8713], ["Si", 0.8016, 0.9875, 0.8204], ["Ca", 0.3755, 0.1092, 0.715], ["Ca", 0.5881, 0.3093, 0.8859], ["N", 0.1646, 0.9932, 0.9172], ["O", 0.5973, 0.8576, 0.6948], ["O", 0.857, 0.999, 0.8529], ["O", 0.004, 0.5151, 0.9637], ["O", 0.4397, 0.6652, 0.733], ["Ca", 0.8197, 0.4681, 0.8191], ["Ca", 0.0161, 0.7609, 0.9319], ["Ca", 0.8261, 0.5312, 0.655], ["O", 0.2224, 0.1365, 0.8604], ["O", 0.9962, 0.9872, 0.6226], ["O", 0.1606, 0.9088, 0.7504], ["O", 0.1388, 0.0801, 0.7069], ["N", 0.4116, 0.3942, 0.8606], ["N", 0.1459, 0.8408, 0.6252], ["Ca", 0.1833, 0.1616, 0.6558], ["O", 0.1407, 0.6504, 0.7471], ["O", 0.6828, 0.8477, 0.9638], ["Si", 0.9878, 0.5389, 0.7632], ["O", 0.9569, 0.8386, 0.6679], ["Si", 0.996, 0.837, 0.6348], ["Si", 0.8267, 0.9248, 0.9421], ["Si", 0.414, 0.7589, 0.7077], ["O", 0.6275, 0.3449, 0.7296], ["O", 0.7591, 0.1159, 0.816], ["O", 0.3378, 0.2886, 0.914], ["O", 0.5122, 0.4448, 0.6716]]}, "definitions": "The barrier for holes is the channel's valence edge less the insulator's, and that for electrons is the insulator's conduction edge less the channel's. By our own rule, the glass's valence edge passes over one filled level for every 20 anions, which in oxides usually puts it 0.2 to 0.7 eV under the highest, and with nitrogen can put it further. Its conduction edge passes over up to as many empty levels that are spread over fewer than ten atoms.", "run_times": ["r²SCAN and HSE06 on the channel's crystal (8 atoms): 8 s on 16 vCPUs (Intel Xeon).", "melt, quench and vibrations of the glass with PET-MAD, 6 runs (117 atoms): 2,469 to 2,604 s each on 4 vCPUs (AMD EPYC).", "r²SCAN relaxation of the glass in the DFT code, 6 runs (117 atoms): 435 to 761 s each on 16 vCPUs (Intel Xeon).", "levels of the glass in the DFT code, once with HSE06 and twice with dielectric-dependent PBE0, 6 runs (117 atoms): 276 to 743 s each on 16 vCPUs (AMD EPYC, Intel Xeon).", "melt and quench of the insulator on the channel with PET-MAD, 10 runs (289 atoms): 979 to 1,492 s each on 16 vCPUs (AMD EPYC, Intel Xeon).", "r²SCAN relaxation of the stack in the DFT code, 10 runs (385 atoms): 269 to 804 s each on 16 vCPUs (AMD EPYC, Intel Xeon)."]}